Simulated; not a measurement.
{"formula": "Na2FeReO6", "space_group": "R-3", "property": "electric field gradients and quadrupole couplings", "method": {"name": "r²SCAN+U (U = 2.5 eV on Fe)", "program": "dft", "known_error": "In our tests on 74 crystals, none a known magnet or with a U, 83 quadrupole couplings lay typically 10% from the measured ones, but small ones can be far off, and in four salts with nearly degenerate d orbitals Fe's Mössbauer splittings were mostly 1.6 to 3 times too large."}, "notes": ["The gradients are for atoms at rest. Vzz is the tensor's principal value of largest size. A coupling is the size of eQVzz/h, for the isotope's tabulated quadrupole moment Q (Stone, IAEA, INDC(NDS)-0833, 2021). The gradients are calculated with harder PAW data than usual, which can change the gradients at elements other than Re by about a tenth.", "Spin–orbit coupling is left out, which can move the gradients at and beside Re. In our tests it moved some heavy elements' by next to nothing, and Bi's in Bi₂Se₃ by over half.", "The gradients are those of the magnetic state, whose order, uneven filling of the orbitals or slight distortion can give a site a gradient or an asymmetry that the structure's symmetry forbids. Where it makes a site's atoms differ, the largest is given. An NQR line leaves out the hyperfine field of that order, which would split it.", "The remaining notes are on the crystal's structure and ground state.", "In our tests on oxides, the gap in r²SCAN with a U missed measured ones by 0.5 eV on average, and was about as often too wide as too narrow.", "r²SCAN+U can choose the wrong magnetic order, or give one to a crystal that really has none."], "values": {"sites": {"Na": {"Vzz_1e21_V_per_m2": 0.89, "asymmetry": 0.0, "isotope": "23Na", "quadrupole_coupling_size_MHz": 2.23, "highest_NQR_line_MHz": 1.12}, "Fe": {"Vzz_1e21_V_per_m2": 0.45, "asymmetry": 0.02}, "Re": {"Vzz_1e21_V_per_m2": 1.59, "asymmetry": 0.29, "Vzz_axis": "along c", "isotope": "187Re", "quadrupole_coupling_size_MHz": 74.8, "highest_NQR_line_MHz": 22.1}, "O": {"Vzz_1e21_V_per_m2": 4.23, "asymmetry": 0.15, "isotope": "17O", "quadrupole_coupling_size_MHz": 2.62, "highest_NQR_line_MHz": 0.782}}}, "structure": {"cell": {"a": 5.381, "c": 13.214}, "sites": [["Na", "6c", 0, 0, 0.2512], ["Fe", "3a", 0, 0, 0], ["Re", "3b", 0, 0, 0.5], ["O", "18f", 0.0133, 0.4427, 0.2477]], "relaxed_in": "r²SCAN+U (U = 2.5 eV on Fe)", "starting_structure": "a calculated one from the Alexandria database"}, "ground_state": {"method": "r²SCAN+U", "program": "dft", "energy_above_hull_meV_per_atom": 60, "magnetic_order": "antiferromagnetic"}, "notes_on_the_results": {"notes": ["By Löwdin's projections, Re's d orbitals hold 4.52 electrons, and dxy + dx²−y² − (dxz + dyz)/2 − dz² is −0.01, with z along the axis of Vzz. These counts move charge from anions to cations, so they compare only between sites with like neighbours, and to about 0.03 electron. A positive imbalance makes Vzz more positive, but uneven p orbitals, which aren't counted, often outweigh it."]}, "run_times": {"this_property": ["r²SCAN+U single point with electric field gradients (20 atoms, 196 k-points, spin-polarised, 800 eV cutoff): 90 s on 16 vCPUs (Intel Xeon).", "r²SCAN+U single point (20 atoms, 196 k-points, spin-polarised): 42 s on 16 vCPUs (Intel Xeon).", "Together these used 35 vCPU-minutes."]}}